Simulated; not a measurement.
{"formula": "Ca2HfZrO6", "space_group": "P2_1/c", "property": "point defect", "of": {"defect": "N on O's site", "site": ["O", "4e", 0.1407, 0.2016, 0.4436]}, "method": {"name": "r²SCAN supercell at one k-point, searched from several starting structures in PBEsol, relaxed in VASP, given its energies by single points in our DFT code, corrected for its size, and set against HSE06's band edges", "program": "VASP 6.6.1 for the supercells' structures, with our DFT code for their energies, our DFT code for the band edges and the permittivity, and pydefect 0.10.1 for the correction", "known_error": "Twenty-four acceptors' levels were 0.26 eV from measured ones on average, and mostly too deep; formation energies were 0.5 eV off for Schottky and Frenkel pairs, nearly all in halides, and a like calculation of neutral oxygen vacancies was 0.8 eV off. All those tests but the oxygen vacancies' had VASP's energies for the supercells, and not our DFT code's. The cells weren't relaxed again in our DFT code, which would usually change the energies only slightly. A capture's relaxation and emission peak are more sensitive to that."}, "notes": ["No charge more positive than +3 was calculated, though it may reach one, so a level may be missing, and the formation energy too high. Each charge's spin was chosen at a k-point that splits degenerate levels, and in PBEsol unless another came close there, so a higher one may be the true one. Only the nearest neighbours are listed, so longer bonds may be left out. HSE06 often makes so wide a gap too narrow, by a few tenths of an eV or, in the widest, by over 2 eV, so levels may lie further from one edge or both than is given, and one just inside the true gap may be missed. The edges' error also passes into the formation energies of charged states, and of those with a shallow or localised carrier.", "The remaining notes are on the crystal's structure and ground state.", "The gap in r²SCAN is typically 20 to 30% too narrow, by our tests."], "values": {"host_band_gap_eV": 5.86, "stable_charges": [3, 2, 0, -1], "further_charges_may_be_stable": true, "transition_levels": [{"charges": "+3/+2", "above_valence_band_eV": null, "below_conduction_band_eV": null}, {"charges": "+2/0", "above_valence_band_eV": 1.86, "below_conduction_band_eV": 4.0}, {"charges": "0/-1", "above_valence_band_eV": 2.2, "below_conduction_band_eV": 3.66}], "formation_energy_with_fermi_level_at_valence_band_top_eV": {"+3": null, "+2": null, "+1": 0.66, "0": 2.35, "-1": 4.55}, "formation_energy_with_fermi_level_in_mid_gap_eV": 1.63, "growth_for_these_energies": {"favours_the_defect": "most", "chemical_potentials_from_elements_at_0_K_eV": {"N": -1.03, "O": -4.31}, "in_equilibrium_with": ["N₂ gas at 1000 K and 1 bar", "solid CaZrO₃ from the Materials Project", "solid ZrN from our own calculations", "solid Ca₂ZrO₄ (structure by analogy)"]}, "unpaired_electrons": {"+3": null, "+2": null, "0": 1, "-1": 0}, "capture_of_a_carrier": {"charge_before": 0, "captures": "electron", "zero_phonon_line_eV": 3.66, "relaxation_energy_eV": null, "mean_phonon_energy_meV": null, "huang_rhys_factor": null, "classical_barrier_to_nonradiative_capture_eV": null, "emission_peak_if_radiative_eV": null, "emission_width_at_300_K_eV": null}}, "structure": {"cell": {"a": 5.567, "b": 5.753, "c": 9.737, "beta": 124.85}, "sites": [["Ca", "4e", 0.2367, 0.051, 0.7501], ["Hf", "2a", 0, 0, 0], ["Zr", "2d", 0.5, 0, 0.5], ["O", "4e", 0.1407, 0.2016, 0.4436], ["O", "4e", 0.2449, 0.6998, 0.444], ["O", "4e", 0.3549, 0.0401, 0.2489]], "relaxed_in": "r²SCAN", "starting_structure": "a calculated one from the Alexandria database"}, "ground_state": {"method": "r²SCAN", "program": "our DFT code", "energy_above_hull_meV_per_atom": 0, "magnetic_order": "none"}, "notes_on_the_results": {"notes": ["Charges from +3 to −1 were calculated, in a supercell of 80 atoms whose images lie 11.1 Å apart. There, at one mean-value k-point, away from Γ, VASP relaxed 21 defect structures with PBEsol, and then, with r²SCAN, the best at each charge that the defect held. A relaxation stops, often at its first step in the second functional, once it is predicted to gain under 4 meV more in the first or 8 meV in the second, and that gain is counted. One that runs out of steps may have up to 50 meV left. The size correction (after Kumagai and Oba) uses a static permittivity of 27 to 45 by axis. Of three sites it is on the one that is lowest at a charge of −1, by 0.00 and 0.07 eV in PBEsol. Its other charges were started only there, and on another site its levels may differ.", "Aligned by the mean electrostatic potential, HSE06's valence-band top lies 0.73 eV below r²SCAN's, and its conduction-band bottom 0.33 eV above r²SCAN's, whose gap is 4.79 eV with the supercell's settings. These values leave out spin–orbit coupling, which narrows the ground state's gap by 0.03 eV. Unless it is said below, a deep level stays put while those edges move, so its depth changes by that edge's shift.", "The formation energies and levels are from single points in our DFT code with r²SCAN, at the same k-point, on the structures that VASP relaxed: the perfect cell's and the defect's at charges of +3, +2, +1, 0 and −1. The elements' energies are our DFT code's too, as the chemical potentials are. The structures, the spins, the orbitals that decide which states count and the relaxation that follows a capture are VASP's. So are r²SCAN's own gap and band edges above, and the energy by which the perfect crystal traps a carrier, which therefore compares only roughly with the energies here.", "The level (+2/0) takes more than one electron at once (negative U), and there the charge +1 lies 0.17 eV higher.", "At a charge of −1, it has 1 Zr at 2.02 Å, 1 Hf at 2.03 Å and 1 Ca at 2.36 Å, where O had 1 Hf at 2.09 Å, 1 Zr at 2.10 Å and 1 Ca at 2.36 Å. At a charge of 0, with one unpaired electron and 74% of the atoms' spin on one N, it has 1 Hf at 2.14 Å, 1 Zr at 2.17 Å and 2 Ca at 2.45 to 2.60 Å, where O had 1 Hf at 2.09 Å, 1 Zr at 2.10 Å and 2 Ca at 2.36 to 2.65 Å. At a charge of +2, with one unpaired electron and 63% of the atoms' spin on one N, it has 1 O at 1.40 Å and 1 Hf at 2.18 Å, where O had 1 Hf at 2.09 Å, 1 Zr at 2.10 Å and 1 Ca at 2.36 Å (of which 1 Ca is now 2.99 Å away and 1 Zr is now 2.30 Å away), and lies 0.6 Å off the site, and one O atom has moved 1.0 Å towards the defect's site. At a charge of +3, with two unpaired electrons and 81% of the atoms' spin on one N and one O, it has 1 O at 1.29 Å, where O had 1 Hf at 2.09 Å, 1 Zr at 2.10 Å and 1 Ca at 2.36 Å (of which 1 Ca is now 3.40 Å away, 1 Hf is now 2.31 Å away and 1 Zr is now 2.40 Å away), and lies 1.0 Å off the site, and one O atom has moved 0.8 Å towards the defect's site.", "At a charge of 0 the defect can capture an electron from the conduction-band bottom, which frees 3.66 eV. The energy that the atoms then give to phonons is too sensitive to the small forces that were left on the initial structure, so it isn't given, and nor is what follows from it. Any error in HSE06's gap passes into these energies. The electron is taken from its band's edge, though by this method it first traps itself in this crystal, by 0.20 eV, which would lower the zero-phonon line by as much.", "N₂ and O₂ are taken as no richer than at 1000 K and 1 bar, and all else is at 0 K. With the Fermi level near enough to the valence-band top, or less than 1.30 eV below the conduction-band bottom, its energy is below zero, so it would form until it had pushed the Fermi level back.", "With two or more holes, this defect may have a lower structure than the search found, since the atoms around it can then bond or move in more ways than were tried. So the values that this is likeliest to change aren't given, and the others are for the structures that were found."]}, "run_times": {"this_property": ["Our DFT code, r²SCAN single point (20 atoms, 36 k-points): 16 s on 4 vCPUs (Intel Xeon).", "Our DFT code, HSE06 single point with band energies (20 atoms, 24 k-points, bands at 3 k-points): 71 s on 16 vCPUs (AMD EPYC).", "Our DFT code, r²SCAN single point with band energies (20 atoms, 72 k-points, bands at 4 k-points): 28 s on 4 vCPUs (Intel Xeon).", "Our DFT code, r²SCAN DFPT Γ-point phonons, permittivity and Born charges with their ground state (20 atoms, 36 k-points, further k-points of its own for the field's response): 61 s on 16 vCPUs (AMD EPYC).", "pydefect, finite-size charge corrections, 25 runs: 1 to 3 s each on 4 vCPUs (AMD EPYC), summing to 54 s.", "Our DFT code, r²SCAN single point, 6 runs (80 atoms, 1 k-point): from 33 s to 2.5 min (spin-polarised) on 4 vCPUs (Intel Xeon), summing to 8.1 min.", "Its runs, timed or not, include those on the perfect crystal, and any on an element, but not those behind its hull of competing phases."]}}